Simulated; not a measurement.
{"formula": "Dy2GeAt2", "space_group": "R-3m", "property": "effective masses", "method": {"name": "r²SCAN+rVV10 without spin–orbit coupling or phonons, as the bare bands' conductivity masses, averaged over each edge's carriers at 300 K", "program": "Our DFT code and BoltzTraP2 26.3.1", "known_error": "We have no test with 4f electrons in the core, and in our tests on two lead chalcogenides, of whose gaps spin–orbit coupling takes much, masses without it were about four times the measured ones or more."}, "notes": ["A carrier's mass is the harmonic mean over directions.", "The distance to the next band is the least at one k-point, among the states within 0.1 eV of the edge.", "Spin–orbit coupling on its heavy atoms can change the masses markedly.", "Real 4f levels, which are left out, can lie within the gap, and then take the place of a band edge.", "Spin–orbit coupling splits a degenerate valence top, and can make the holes' density-of-states mass lighter.", "Coordinates of k are in the reciprocal axes of the conventional cell.", "The remaining notes are on the crystal's structure and ground state.", "Nearly all the compounds of At from which the hull is built are copies of like elements' compounds, so a missing competing phase is likelier than usual.", "Dy is calculated as trivalent, with its 4f electrons held in the core, so their moment and levels are left out. Its PAW file is pslibrary's, regenerated with an added f projector that was set by agreement with VASP.", "Spin–orbit coupling, left out unless a result names it, is strong in At. In our r²SCAN tests it raised four astatides' formation energies by 0.2 eV per At atom, lowered KAtF₄'s by as much, and narrowed the astatides' gaps by up to 0.9 eV."], "caution": "Some of these results are doubtful; see the notes after them.", "structure": {"cell": {"a": 4.237, "c": 32.307}, "sites": [["Dy", "6c", 0, 0, 0.3807], ["Ge", "3a", 0, 0, 0], ["At", "6c", 0, 0, 0.2208]], "relaxed_in": "r²SCAN+rVV10", "starting_structure": "a guess, made by putting other elements into another crystal's structure, with its cell estimated from like compounds, by learned potentials and a fit to DFT's volumes"}, "values": {"electron_mass_mₑ": 0.35, "electron_masses_by_direction_mₑ": {"in the ab plane": 0.24, "along c": 7.1}, "electron_density_of_states_mass_mₑ": 1.7, "effective_density_of_conduction_states_at_300_K_per_cm3": 5.5e+19, "conduction_bottom_at": "zone-boundary point k = (0.5, 0, 0.5)", "distance_to_the_next_conduction_band_eV": 2.49, "hole_mass_mₑ": 0.68, "hole_masses_by_direction_mₑ": {"in the ab plane": 0.48, "along c": 4.2}, "hole_density_of_states_mass_mₑ": 1.4, "effective_density_of_valence_states_at_300_K_per_cm3": 4.1e+19, "valence_top_at": "Γ", "distance_to_the_next_valence_band_eV": 0.0}, "ground_state": {"method": "r²SCAN+rVV10", "program": "our DFT code", "energy_above_hull_meV_per_atom": 0, "magnetic_order_without_4f_moments": "none"}, "notes_on_the_results": {"notes": ["Two bands meet at the valence top, to within 5 meV.", "Spin–orbit coupling, which is left out, may take much of so narrow a gap or invert it, which would make these masses false.", "The remaining notes are on the crystal's structure and ground state.", "A further run in VASP shows that spin–orbit coupling may open, close or invert a gap in the ground state.", "In r²SCAN+rVV10, a gap as narrow as this crystal's is often half the real one, or less."]}, "run_times": {"this_property": ["Our DFT code, r²SCAN+rVV10 single point with band energies (5 atoms, 169 k-points, bands at 48 k-points): 24 s on 4 vCPUs (Intel Xeon).", "Our DFT code, r²SCAN+rVV10 single point with band energies, 5 runs (5 atoms, 169 k-points): from 13 s (bands at 200 k-points) to 65 s (bands at 320 k-points) on 16 vCPUs (Intel Xeon), summing to 2.4 min.", "BoltzTraP2, band interpolation and Boltzmann transport (5 atoms, 3 bands, 723 irreducible k-points): 43 s on 4 vCPUs (AMD EPYC).", "Together these used 43 vCPU-minutes."]}}